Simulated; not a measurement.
{"material": "amorphous SiO₂/largely crystalline HfO₂ with an oxide layer of 50% Ce and 50% Sr", "family": "dipole layers between amorphous silica and largely crystalline hafnia", "design": {"dopant": "Sr", "codopant": "Ce", "share": 50}, "added_cations_1e14_per_cm2": {"Ce": 3.63, "Sr": 3.63}, "method": "Learned potentials made this structure. NEP89 quenched the two films, and PET-MAD relaxed them, and then, with every mass set to 25 u, melted the middle of the stack at 5000 K, held it at 3200 K for 4.5 ps, cooled it to 1400 K in 9 ps and then to 100 K, and relaxed it. r²SCAN at 500 eV (PAW, Γ point, dipole correction) then relaxed it for up to 12 steps, towards 0.12 eV/Å. Atoms tagged 0 stayed where the potentials put them, and those tagged 2 moved as one body. The undoped stacks' and crystalline oxides' values were calculated beforehand in the DFT code, with the same PAW files. A threshold shift is the vacuum step of a blank, which is the same stack with a layer of HfO₂, less this stack's.", "check_against_measurements": "This method missed its check: for six elements, differences between mean shifts were 0.32 V off, where 0.25 was allowed and predicting no change gives 0.44. That supports a large change's direction, and not its size. The other quantities are unchecked. No measured shift was compared for Ce. Measured with Sr alone, in other stacks: the most negative of five caps of unknown dose (Kirsch et al., Applied Physics Letters, 2008), whose shifts were 0.25 to 0.6 V in size (Sivasubramani et al., VLSI Symposium 2007).", "limits": "There is no silicon channel, gate metal or fixed charge, and the layer was put at the interface by hand. The potentials have no explicit long-range electrostatics. PET-MAD's energies favour large dipoles more than r²SCAN's do, so it probably exaggerates differences between layers. The slab's free faces can set its gap. The melt's height is fixed by an assumed volume for each oxide, which the added thickness mostly repeats.", "note": "This is one small glass. Its step scatters from glass to glass by 0.6 to 1.2 V, depending on the layer, so only the mean of many is a prediction. A state's shares are as the DFT code divides it among the atoms, and another division would give other shares.", "zero_of_the_shifts": "The blank only adds HfO₂ to HfO₂, which should shift nothing, yet its vacuum step lies 0.26 ± 0.05 V from that of the stack with no layer, for an unknown cause. So the zero of these shifts is unsure by about that much, and those from the blank were mostly more negative than the measured ones.", "threshold_shift_of_all_cells_V": {"mean": -0.709, "standard_error": 0.071, "cells": 123, "mean_from_the_stack_with_no_layer": -0.44}, "r2SCAN": {"vacuum_step_hafnia_less_silica_eV": -0.718, "slab_gap_eV": 0.936, "highest_filled_state_shares": {"O": 0.95, "Si": 0.0, "Hf": 0.05, "Ce": 0.0, "Sr": 0.0}, "lowest_empty_state_shares": {"O": 0.04, "Si": 0.0, "Hf": 0.0, "Ce": 0.96, "Sr": 0.0}, "threshold_shift_V": -0.984, "largest_force_left_eV_per_angstrom": 0.115, "dopants": {"Ce": {"effective_coordination_number": 4.91, "oxygen_bond_angstrom": 2.236, "share_of_its_oxygens_on_Si": 0.68, "share_of_its_oxygens_on_Hf": 0.37}, "Sr": {"effective_coordination_number": 4.87, "oxygen_bond_angstrom": 2.528, "share_of_its_oxygens_on_Si": 0.6, "share_of_its_oxygens_on_Hf": 0.5}}, "Si_O_Si_bridges": 39, "oxygens_on_one_Si": 18, "O_O_bonds": 0}, "structure_from_the_learned_potentials": {"cell_angstrom": [10.5, 10.5, 29.0], "elements": "O O O O O Si Si Si Si O Si Si O O O O O O O O Si Si O O Si Si O O O O Si O O Si Si O O Si O O Si Si Si Si O Si O O O O O O Si Si O O O Si O O O O O Si O O O O O Si O O Hf O Hf Hf Hf Hf O O O O O O O O O O O Hf O O O O O O O O O O O O O O Hf Hf Hf O O O O O Hf Hf Hf O O O O O Hf Hf Hf Hf Hf Hf O Hf O Hf Hf O O O O O Hf Hf O O Hf O O O O Ce O Ce Sr O Sr O O Ce O O O O O O Sr O Sr Ce", "tags": "01101001111001001110010101100011110000111111101110000111000000000011100122111121112121122122212112121221121221212121121212212222112211112122211211111111111111111111", "positions_angstrom": [[1.5, 6.109, 8.414], [0.325, 2.878, 13.839], [2.144, 1.445, 9.646], [9.453, 1.032, 5.087], [2.021, 7.819, 12.212], [4.208, 8.184, 6.092], [9.647, 2.476, 5.882], [0.119, 4.262, 14.659], [0.719, 8.415, 11.396], [0.197, 1.949, 11.351], [7.796, 5.111, 9.211], [3.072, 6.487, 8.281], [7.533, 4.379, 7.784], [9.389, 5.156, 14.1], [8.498, 3.562, 5.469], [2.8, 2.696, 7.406], [0.92, 9.938, 10.901], [8.393, 2.039, 12.88], [5.234, 6.901, 11.666], [9.347, 2.106, 7.445], [7.524, 4.675, 6.197], [5.62, 3.387, 14.222], [7.769, 8.031, 7.526], [2.107, 9.133, 14.514], [6.704, 9.218, 7.556], [0.044, 6.713, 8.75], [10.035, 6.926, 16.236], [3.265, 4.152, 5.322], [8.193, 6.123, 5.813], [9.105, 8.671, 5.286], [1.534, 0.962, 11.082], [5.367, 9.916, 16.138], [9.013, 0.371, 9.603], [7.76, 1.216, 14.287], [9.963, 10.041, 5.599], [0.976, 9.902, 5.079], [5.645, 8.907, 6.371], [2.952, 1.328, 8.271], [6.249, 0.92, 10.543], [6.572, 4.378, 13.385], [5.13, 6.003, 10.301], [5.248, 8.544, 11.784], [10.104, 1.85, 12.861], [2.896, 8.12, 13.582], [9.283, 5.792, 9.235], [2.338, 2.895, 5.85], [9.827, 8.272, 12.254], [3.785, 6.656, 9.699], [6.572, 6.19, 9.505], [3.351, 7.867, 7.446], [0.69, 3.065, 5.718], [9.98, 10.101, 7.221], [4.397, 5.188, 5.96], [5.254, 10.44, 9.708], [5.982, 9.192, 8.978], [8.85, 1.239, 15.456], [5.934, 4.643, 5.757], [2.359, 10.478, 5.694], [3.961, 5.355, 7.529], [3.424, 9.337, 5.272], [2.252, 0.192, 7.326], [2.692, 1.472, 5.1], [4.458, 0.77, 8.535], [8.807, 7.499, 6.419], [10.143, 7.243, 7.282], [4.354, 6.725, 5.345], [0.377, 7.659, 9.998], [10.122, 0.286, 13.201], [6.4, 2.003, 14.732], [9.003, 0.622, 8.002], [7.481, 0.161, 7.573], [4.931, 4.433, 10.55], [3.947, 5.069, 23.492], [5.097, 3.318, 23.917], [8.415, 5.687, 15.958], [9.107, 2.434, 17.077], [8.011, 8.536, 19.771], [0.151, 10.129, 18.753], [10.347, 3.328, 23.921], [1.555, 10.246, 20.228], [4.061, 9.851, 19.002], [1.507, 5.63, 17.944], [2.655, 3.325, 23.868], [6.727, 6.88, 20.239], [5.417, 5.069, 22.103], [1.567, 4.943, 14.752], [7.498, 3.7, 16.523], [5.416, 8.571, 22.1], [10.343, 10.326, 23.916], [5.642, 3.603, 17.345], [7.901, 10.325, 23.866], [7.943, 8.575, 21.909], [5.418, 1.572, 22.098], [10.09, 3.926, 16.16], [2.652, 10.322, 23.863], [1.724, 3.508, 20.207], [1.423, 6.829, 20.249], [2.696, 1.577, 21.908], [6.429, 6.181, 16.561], [2.694, 8.576, 21.904], [7.543, 1.14, 17.943], [5.094, 10.321, 23.913], [5.092, 6.819, 23.915], [4.938, 1.852, 17.931], [8.091, 4.952, 19.753], [1.282, 10.327, 22.39], [5.526, 6.691, 18.487], [7.945, 5.073, 21.911], [10.343, 6.824, 23.917], [4.71, 2.696, 13.055], [7.9, 6.828, 23.866], [9.306, 8.731, 18.148], [6.535, 3.321, 22.391], [7.98, 1.56, 19.88], [1.285, 3.328, 22.392], [6.57, 8.471, 18.19], [3.953, 4.666, 18.087], [7.947, 1.577, 21.91], [6.651, 10.364, 20.144], [7.904, 3.325, 23.868], [2.545, 5.204, 19.659], [3.944, 8.57, 23.489], [9.195, 8.574, 23.494], [10.414, 6.911, 18.239], [6.531, 6.821, 22.392], [9.198, 5.074, 23.495], [2.65, 6.826, 23.859], [3.95, 1.571, 23.492], [9.226, 10.381, 20.11], [5.748, 10.435, 18.046], [6.533, 10.322, 22.391], [0.166, 8.576, 22.104], [9.056, 3.138, 19.098], [6.863, 3.192, 20.374], [7.697, 7.296, 14.69], [8.847, 5.567, 17.96], [9.198, 1.576, 23.495], [2.752, 8.533, 19.748], [0.168, 1.58, 22.104], [2.696, 5.071, 21.906], [1.28, 6.825, 22.388], [1.391, 8.548, 18.231], [4.18, 7.292, 16.988], [0.166, 5.075, 22.102], [2.548, 1.027, 12.268], [5.779, 7.955, 15.416], [7.47, 10.251, 13.713], [2.92, 5.714, 16.163], [10.026, 8.974, 14.818], [6.849, 8.75, 11.714], [3.665, 0.662, 14.192], [6.374, 4.882, 18.742], [4.417, 9.545, 10.797], [8.493, 10.176, 11.575], [3.578, 6.865, 14.366], [4.437, 8.85, 13.202], [9.227, 6.857, 19.97], [7.776, 4.144, 10.504], [3.952, 6.862, 19.74], [4.748, 3.91, 15.5], [3.045, 1.637, 19.535], [0.174, 1.222, 17.665], [8.022, 6.312, 12.444], [6.175, 2.985, 11.434]]}, "structure_after_r2SCAN": {"cell_angstrom": [10.5, 10.5, 29.0], "elements": "O O O O O Si Si Si Si O Si Si O O O O O O O O Si Si O O Si Si O O O O Si O O Si Si O O Si O O Si Si Si Si O Si O O O O O O Si Si O O O Si O O O O O Si O O O O O Si O O Hf O Hf Hf Hf Hf O O O O O O O O O O O Hf O O O O O O O O O O O O O O Hf Hf Hf O O O O O Hf Hf Hf O O O O O Hf Hf Hf Hf Hf Hf O Hf O Hf Hf O O O O O Hf Hf O O Hf O O O O Ce O Ce Sr O Sr O O Ce O O O O O O Sr O Sr Ce", "tags": "01101001111001001110010101100011110000111111101110000111000000000011100122111121112121122122212112121221121221212121121212212222112211112122211211111111111111111111", "positions_angstrom": [[1.5, 6.109, 8.414], [0.317, 3.128, 13.798], [2.164, 1.504, 9.647], [9.453, 1.032, 5.087], [2.01, 7.984, 12.23], [4.208, 8.184, 6.092], [9.647, 2.476, 5.882], [0.147, 4.505, 14.657], [0.714, 8.537, 11.375], [0.225, 2.092, 11.337], [7.79, 5.139, 9.208], [3.072, 6.487, 8.281], [7.533, 4.379, 7.784], [9.419, 5.425, 14.125], [8.498, 3.562, 5.469], [2.8, 2.696, 7.406], [0.899, 10.063, 10.891], [8.415, 2.3, 12.858], [5.237, 7.022, 11.669], [9.347, 2.106, 7.445], [7.524, 4.675, 6.197], [5.583, 3.69, 14.227], [7.769, 8.031, 7.526], [2.116, 9.353, 14.512], [6.704, 9.218, 7.556], [0.053, 6.743, 8.762], [10.098, 7.232, 16.273], [3.265, 4.152, 5.322], [8.193, 6.123, 5.813], [9.105, 8.671, 5.286], [1.538, 1.072, 11.087], [5.412, 10.23, 16.138], [9.018, 0.429, 9.607], [7.752, 1.519, 14.266], [9.963, 10.041, 5.599], [0.976, 9.902, 5.079], [5.645, 8.907, 6.371], [2.952, 1.328, 8.271], [6.244, 0.998, 10.545], [6.523, 4.636, 13.328], [5.136, 6.085, 10.326], [5.249, 8.66, 11.803], [10.111, 2.071, 12.838], [2.896, 8.326, 13.587], [9.27, 5.846, 9.258], [2.338, 2.895, 5.85], [9.808, 8.448, 12.222], [3.787, 6.688, 9.695], [6.578, 6.232, 9.519], [3.351, 7.867, 7.446], [0.69, 3.065, 5.718], [9.98, 10.101, 7.221], [4.397, 5.188, 5.96], [5.281, 10.487, 9.705], [6.006, 9.218, 8.995], [8.825, 1.5, 15.444], [5.934, 4.643, 5.757], [2.359, 10.478, 5.694], [3.961, 5.355, 7.529], [3.424, 9.337, 5.272], [2.252, 0.192, 7.326], [2.692, 1.472, 5.1], [4.458, 0.77, 8.535], [8.807, 7.499, 6.419], [10.143, 7.243, 7.282], [4.354, 6.725, 5.345], [0.398, 7.724, 9.995], [10.096, 0.503, 13.207], [6.427, 2.344, 14.72], [9.003, 0.622, 8.002], [7.481, 0.161, 7.573], [4.947, 4.521, 10.613], [4.001, 5.439, 23.522], [5.151, 3.688, 23.946], [8.48, 5.99, 16.004], [9.121, 2.708, 17.093], [8.065, 8.894, 19.803], [0.207, 10.48, 18.768], [10.401, 3.698, 23.95], [1.611, 10.619, 20.238], [4.11, 10.184, 19.006], [1.558, 5.972, 17.962], [2.709, 3.696, 23.897], [6.776, 7.24, 20.256], [5.472, 5.44, 22.132], [1.606, 5.165, 14.756], [7.536, 4.03, 16.536], [5.47, 8.941, 22.13], [10.398, 10.697, 23.945], [5.69, 3.943, 17.38], [7.956, 10.695, 23.896], [7.998, 8.945, 21.938], [5.472, 1.943, 22.127], [10.13, 4.182, 16.163], [2.706, 10.693, 23.893], [1.772, 3.872, 20.226], [1.468, 7.188, 20.262], [2.75, 1.948, 21.938], [6.488, 6.512, 16.595], [2.748, 8.947, 21.933], [7.577, 1.473, 17.952], [5.148, 10.692, 23.943], [5.146, 7.19, 23.945], [4.992, 2.191, 17.954], [8.122, 5.292, 19.784], [1.336, 10.698, 22.42], [5.587, 7.055, 18.516], [7.999, 5.444, 21.941], [10.397, 7.194, 23.946], [4.649, 2.939, 13.116], [7.954, 7.198, 23.896], [9.361, 9.069, 18.181], [6.59, 3.692, 22.42], [8.008, 1.905, 19.913], [1.34, 3.698, 22.422], [6.63, 8.821, 18.202], [3.974, 4.966, 18.107], [8.001, 1.947, 21.939], [6.688, 10.725, 20.153], [7.958, 3.695, 23.897], [2.593, 5.56, 19.683], [3.999, 8.941, 23.519], [9.249, 8.945, 23.524], [10.464, 7.262, 18.297], [6.586, 7.192, 22.421], [9.252, 5.444, 23.525], [2.705, 7.197, 23.889], [4.004, 1.941, 23.521], [9.279, 10.754, 20.115], [5.79, 10.768, 18.062], [6.587, 10.693, 22.42], [0.221, 8.947, 22.134], [9.087, 3.45, 19.084], [6.911, 3.557, 20.393], [7.738, 7.593, 14.705], [8.907, 5.896, 18.003], [9.253, 1.947, 23.525], [2.792, 8.895, 19.781], [0.222, 1.95, 22.134], [2.75, 5.442, 21.936], [1.335, 7.196, 22.417], [1.445, 8.898, 18.251], [4.229, 7.599, 16.967], [0.22, 5.446, 22.132], [2.549, 1.138, 12.276], [5.803, 8.246, 15.43], [7.369, 10.588, 13.646], [2.936, 5.981, 16.203], [10.061, 9.243, 14.906], [6.85, 8.881, 11.779], [3.64, 0.885, 14.242], [6.408, 5.238, 18.764], [4.417, 9.613, 10.783], [8.504, 10.318, 11.618], [3.576, 7.088, 14.388], [4.444, 9.03, 13.205], [9.275, 7.217, 20.008], [7.743, 4.146, 10.48], [3.989, 7.219, 19.723], [4.781, 4.246, 15.529], [3.12, 2.003, 19.585], [0.213, 1.502, 17.586], [8.02, 6.507, 12.465], [6.159, 3.07, 11.495]]}, "run_times": ["melt and quench of 2 cells with the learned potential PET-MAD, 64 runs (164 atoms): 2,319 to 6,924 s each on 4 vCPUs (AMD EPYC, Intel Xeon).", "r²SCAN relaxation, 128 runs (164 atoms): 512 to 8,379 s each on 16 vCPUs (AMD EPYC, Intel Xeon).", "HSE06 single point, 4 runs (164 atoms): 915 to 1,430 s each on 16 vCPUs (Intel Xeon)."]}